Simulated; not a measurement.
{"formula": "Sc2ZrAs3", "space_group": "Pnma", "property": "Bader charges", "method": {"name": "r²SCAN, with Bader's analysis of the density", "program": "our DFT code", "known_error": "In our tests on over 100 crystals, our DFT code's and VASP's mean charges of an element differed by 0.01 e in the median, and by about 0.3 e at most, in perchlorates, where our DFT code's match a calculation with all the electrons."}, "notes": ["A Bader charge is not an oxidation state: in a salt it's usually smaller, and in an alloy it also counts how the atoms share the space.", "Our own script averages the atoms' charges, and gives any maximum of the density on a bond between two like atoms of a non-metal or metalloid to those atoms.", "Electrons between the atoms, as in an electride, count as an atom's unless the density has a maximum there."], "values": {"mean_charges_e": {"Sc": 1.65, "Zr": 1.75, "As": -1.69}, "mean_basin_volumes_Å3": {"Sc": 11.0, "Zr": 14.4, "As": 28.6}}, "structure": {"cell": {"a": 7.722, "b": 5.462, "c": 11.587}, "sites": [["Sc", "4c", 0.1241, 0.25, 0.2506], ["Sc", "4c", 0.1243, 0.25, 0.583], ["Zr", "4c", 0.1249, 0.25, 0.9159], ["As", "4c", 0.3739, 0.25, 0.4164], ["As", "4c", 0.3748, 0.25, 0.7497], ["As", "4c", 0.3748, 0.25, 0.0838]], "relaxed_in": "r²SCAN", "starting_structure": "a calculated one from the Alexandria database"}, "ground_state": {"method": "r²SCAN", "program": "our DFT code", "energy_above_hull_meV_per_atom": 4, "magnetic_order": "none"}, "run_times": {"this_property": ["Our DFT code, r²SCAN single point with Bader charges (24 atoms, 210 k-points): 28 s on 16 vCPUs (AMD EPYC)."]}}